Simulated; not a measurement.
{"formula": "SrMg2SnGe", "space_group": "I4mm", "property": "Bader charges", "method": {"name": "r²SCAN, with Bader's analysis of the density", "program": "our DFT code", "known_error": "In our tests on over 100 crystals, our DFT code's and VASP's mean charges of an element differed by 0.01 e in the median, and by about 0.3 e at most, in perchlorates, where our DFT code's match a calculation with all the electrons."}, "notes": ["A Bader charge is not an oxidation state: in a salt it's usually smaller, and in an alloy it also counts how the atoms share the space.", "Our own script averages the atoms' charges, and gives any maximum of the density on a bond between two like atoms of a non-metal or metalloid to those atoms.", "Electrons between the atoms, as in an electride, count as an atom's unless the density has a maximum there.", "The values leave out spin–orbit coupling."], "values": {"mean_charges_e": {"Sr": 1.39, "Mg": 1.48, "Sn": -2.12, "Ge": -2.24}, "mean_basin_volumes_Å3": {"Sr": 21.6, "Mg": 7.8, "Sn": 48.1, "Ge": 43.4}}, "structure": {"cell": {"a": 4.65, "c": 11.895}, "sites": [["Sr", "2a", 0, 0, 0], ["Mg", "4b", 0, 0.5, 0.2437], ["Sn", "2a", 0, 0, 0.3884], ["Ge", "2a", 0, 0, 0.6188]], "relaxed_in": "r²SCAN", "starting_structure": "a calculated one from the Open Quantum Materials Database"}, "ground_state": {"method": "r²SCAN", "program": "our DFT code", "energy_above_hull_meV_per_atom": 23, "magnetic_order": "none"}, "run_times": {"this_property": ["Our DFT code, r²SCAN single point with Bader charges (5 atoms, 864 k-points): 20 s on 4 vCPUs (AMD EPYC)."]}}